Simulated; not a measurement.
{"formula": "La4BiTe7", "space_group": "P-4m2", "property": "relaxed structure and formation energy", "method": {"name": "r²SCAN+rVV10", "program": "dft"}, "notes": ["A learned potential took the relaxation's first steps, and DFT finished it. No distortion of lower symmetry was looked for, except any that an order of spins or orbitals brings, so the crystal may be unstable against one.", "The values with spin–orbit coupling rest on a further run, with no atom moved. All the others leave it out.", "The hull is built from a list of measured and predicted phases of these elements, in the same method. Most of those were relaxed by a learned potential and then loosely by DFT, which in a few left the potential's cell as it was.", "Without spin–orbit coupling, which lowers free atoms of Tl, Pb, Bi and Po, the cohesive energy is too high.", "The states at the Fermi level are averaged over about 0.1 eV.", "A label such as La1 counts that element's sites, in the structure's order.", "The formation energy is relative to double hcp La, rhombohedral Bi and trigonal Te.", "Our list of phases has no other structure of this formula, so none was compared."], "structure": {"cell": {"a": 4.528, "c": 18.718}, "sites": [["La", "2g", 0, 0.5, 0.1416], ["La", "2g", 0, 0.5, 0.6355], ["Bi", "1a", 0, 0, 0], ["Te", "1b", 0.5, 0.5, 0], ["Te", "1c", 0.5, 0.5, 0.5], ["Te", "1d", 0, 0, 0.5], ["Te", "2g", 0, 0.5, 0.3188], ["Te", "2g", 0, 0.5, 0.8133]], "relaxed_in": "r²SCAN+rVV10", "before_relaxation": {"source": "a calculated one, made by putting other elements into a structure from the Materials Project or the Crystallography Open Database and relaxing it with the learned potential PET-OMat", "space_group": "P-4m2", "cell": {"a": 4.539, "c": 18.88}, "sites": [["La", "2g", 0, 0.5, 0.1432], ["La", "2g", 0, 0.5, 0.6357], ["Bi", "1a", 0, 0, 0], ["Te", "1b", 0.5, 0.5, 0], ["Te", "1c", 0.5, 0.5, 0.5], ["Te", "1d", 0, 0, 0.5], ["Te", "2g", 0, 0.5, 0.3196], ["Te", "2g", 0, 0.5, 0.8131]]}}, "values": {"formation_energy_eV_per_atom": -1.599, "energy_above_hull_meV_per_atom": 11, "cohesive_energy_eV_per_atom": 4.68, "band_gap_eV": 0.0, "states_at_fermi_level_per_eV_per_atom": 0.18, "unenhanced_sommerfeld_coefficient_mJ_per_K2_per_mol_of_atoms": 0.41, "density_g_per_cm3": 7.17, "volume_Å3_per_atom": 31.98, "magnetic_order": "none", "formation_energy_with_spin_orbit_eV_per_atom": -1.597, "band_gap_with_spin_orbit_eV": 0.0, "states_at_fermi_level_with_spin_orbit_per_eV_per_atom": 0.19, "dimensions_of_bonding": 3, "is_polar": false, "nearest_neighbours_Å": {"Bi–Te": 3.2, "Te–Te": 3.2, "La–Te": 3.31}, "neighbours": {"La1": "7 Te (4 at 3.31, 1 at 3.32 and 2 at 3.49 Å) and 2 Bi at 3.49 Å", "La2": "9 Te (4 at 3.31, 1 at 3.33 and 4 at 3.40 Å)", "Bi": "4 Te at 3.20 Å and 4 La at 3.49 Å", "Te1": "4 Bi at 3.20 Å and 4 La at 3.49 Å", "Te2 and Te3": "4 Te at 3.20 Å and 4 La at 3.40 Å", "Te4 and Te5": "5 La at 3.31 to 3.33 Å"}, "lowest_mixture_of_other_formulas": [{"formula": "La2Te3", "space_group": "Pnma", "share_of_atoms": 0.677, "formation_energy_eV_per_atom": -1.885, "structure_is_by_analogy": true}, {"formula": "La6Te11", "space_group": "C222", "share_of_atoms": 0.177, "formation_energy_eV_per_atom": -1.717, "structure_is_from": "our own calculations"}, {"formula": "Bi4Te3", "space_group": "R-3m", "share_of_atoms": 0.146, "formation_energy_eV_per_atom": -0.202, "structure_is_from": "the Materials Project"}], "energy_above_that_mixture_meV_per_atom": 11}, "notes_on_the_results": {"notes": ["Through its 7 Te, La1 shares faces with 2 La, edges with 6 La and 2 Bi, and corners with 8 La and 4 Bi. Through its 9 Te, La2 shares faces with 4 La, edges with 8 La, and corners with 4 La. Through its 4 Te, Bi shares edges with 4 La and 4 Bi, and corners with 8 La and 4 Bi (Bi–Te–Bi 180°).", "No lower state came from starting with parallel or opposed spins."], "on_the_method": {"known_error": "On compounds with a large volume per atom in our tests, it missed measured formation enthalpies by 0.06 eV per atom and volumes by 1.7% on average. Its competing phases and elements may have used any of our builds. Put on one zero, their energies agreed within 0.13 meV per atom in nine of ten, but about one magnetic run in fifty ended in another state."}}, "run_times": {"relaxation_and_ground_state": ["The learned potential PET-MAD, first guess at the structure, which DFT may not use (12 atoms): 9 s on 4 vCPUs (Intel Xeon).", "r²SCAN+rVV10 single point, 7 runs (12 atoms): from 20 s (128 k-points, light settings) to 43 s (98 k-points, spin-polarised, light settings) on 4 vCPUs (AMD EPYC), summing to 3.5 min.", "r²SCAN+rVV10 single point, 4 runs: from 15 s (24 atoms, 49 k-points, spin-polarised, light settings) to 24 s (24 atoms, 50 k-points, spin-polarised, light settings) on 16 vCPUs (AMD EPYC), summing to 80 s.", "r²SCAN+rVV10 relaxation (12 atoms, 98 k-points, 7 steps): 28 s on 16 vCPUs (Intel Xeon).", "r²SCAN+rVV10 single point with band energies (12 atoms, 144 k-points, bands at 85 k-points): 24 s on 16 vCPUs (AMD EPYC).", "r²SCAN+rVV10 single point with density of states (12 atoms, 50 k-points, 400-point k-mesh for the density of states): 16 s on 16 vCPUs (AMD EPYC).", "r²SCAN+rVV10+SOC single point with density of states (12 atoms, 50 k-points, 400-point k-mesh for the density of states): 51 s on 16 vCPUs (AMD EPYC).", "Together these used 68 vCPU-minutes."]}}